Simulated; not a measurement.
{"formula": "Ag2HfTeO6", "space_group": "R3", "property": "Seebeck coefficient against doping and temperature", "of": {"carriers": "holes"}, "method": {"name": "Boltzmann equation at a constant relaxation time, on r²SCAN's bands with spin–orbit coupling", "program": "The DFT code and BoltzTraP2 26.3.1", "known_error": "In our only tests with gaps over 1 eV in r²SCAN, on three oxides and TiCoSb, whose gaps reach 2.2 eV, it fell short of all 14 measured coefficients, typically by a third."}, "notes": ["BoltzTraP2 interpolated the bands from 186 k-points that symmetry leaves distinct, and misses further points near the edges by about 1 meV.", "Each mass is that of one parabolic band with as many holes and the same conductivity or Seebeck coefficient. Those are of the holes alone, and count the undoped crystal's own among them.", "The values without an axis are for grains of all orientations side by side.", "While one sign of carrier conducts, the coefficient depends on how the relaxation time changes with energy, and not on its length. The second set of values has scattering in proportion to the density of states, which in doped crystals missed measurements by more, nearly always falling short, and sometimes had the wrong sign.", "Doping only moves the Fermi level in the static crystal's bands, which is crude at 10²¹ per cm³. Phonon drag and polarons are left out, and whether the crystal can be so doped or so heated isn't calculated.", "The remaining notes are on the crystal's structure and ground state.", "r²SCAN puts Cu's and Ag's filled d levels too high, so such a compound's gap is typically 0.8 to 1.5 eV too narrow, and can close."], "caution": "Some of these results are doubtful; see the notes after them.", "structure": {"cell": {"a": 5.444, "c": 16.259}, "sites": [["Ag", "3a", 0, 0, 0], ["Ag", "3a", 0, 0, 0.2729], ["Hf", "3a", 0, 0, 0.4749], ["Te", "3a", 0, 0, 0.7951], ["O", "9b", 0.0625, 0.6991, 0.5335], ["O", "9b", 0.0658, 0.344, 0.398]], "relaxed_in": "r²SCAN", "starting_structure": "a calculated one, made by putting other elements into a structure from the Materials Project or the Crystallography Open Database and relaxing it with the learned potential PET-OMat"}, "values": {"net_doping_per_cm3": [1e+18, 1e+19, 1e+20, 1e+21], "seebeck_coefficient_microvolt_per_K": {"300 K": [781, 583, 385, 191], "600 K": [832, 634, 435, 236], "900 K": [-12, 640, 462, 263]}, "seebeck_coefficient_with_scattering_by_density_of_states_microvolt_per_K": {"300 K": [728, 530, 334, 153], "600 K": [756, 618, 420, 226], "900 K": [-686, -279, 434, 259]}, "seebeck_coefficient_by_axis_microvolt_per_K": {"a": {"300 K": [776, 578, 380, 184], "600 K": [823, 626, 427, 228], "900 K": [-274, 612, 455, 256]}, "c": {"300 K": [785, 587, 389, 195], "600 K": [837, 639, 440, 241], "900 K": [321, 656, 466, 267]}}, "conductivity_over_relaxation_time_1e18_per_ohm_m_s": {"300 K": [0.0066, 0.066, 0.66, 6.1], "600 K": [0.0045, 0.044, 0.44, 4.2], "900 K": [0.0077, 0.034, 0.33, 3.2]}, "conductivity_over_relaxation_time_by_axis_1e18_per_ohm_m_s": {"a": {"300 K": [0.004, 0.04, 0.39, 3.6], "600 K": [0.0025, 0.025, 0.25, 2.3], "900 K": [0.0065, 0.019, 0.18, 1.7]}, "c": {"300 K": [0.012, 0.12, 1.2, 11], "600 K": [0.0083, 0.083, 0.83, 7.9], "900 K": [0.01, 0.064, 0.64, 6.1]}}, "undoped_seebeck_coefficient_microvolt_per_K": {"900 K": -553}, "undoped_seebeck_coefficient_with_scattering_by_density_of_states_microvolt_per_K": {"900 K": -573}, "undoped_seebeck_coefficient_by_axis_microvolt_per_K": {"a": {"900 K": -592}, "c": {"900 K": -460}}, "undoped_conductivity_over_relaxation_time_1e18_per_ohm_m_s": {"900 K": 0.018}, "undoped_conductivity_over_relaxation_time_by_axis_1e18_per_ohm_m_s": {"a": {"900 K": 0.019}, "c": {"900 K": 0.016}}, "undoped_carriers_of_each_sign_per_cm3": {"900 K": 2.5e+17}, "fermi_level_below_the_valence_band_top_eV": {"300 K": [-0.18, -0.12, -0.06, 0.01], "600 K": [-0.41, -0.29, -0.17, -0.05], "900 K": [-0.65, -0.48, -0.3, -0.11]}, "conductivity_mass_in_electron_masses": {"300 K": [4.3, 4.3, 4.3, 4.7], "600 K": [6.3, 6.3, 6.4, 6.7], "900 K": [8.4, 8.4, 8.4, 8.8]}, "seebeck_mass_in_electron_masses": {"300 K": [9.3, 9.3, 9.3, 8.9], "600 K": [6.9, 6.9, 6.9, 6.5], "900 K": [5.7, 5.7, 5.6, 5.4]}, "highest_power_factor_over_relaxation_time_1e10_W_per_m_K2_s": {"300 K": 22, "600 K": 23, "900 K": 22}, "doping_at_that_power_factor_per_cm3": {"300 K": 1e+21, "600 K": 1e+21, "900 K": 1e+21}, "seebeck_coefficient_at_that_power_factor_microvolt_per_K": {"300 K": 191, "600 K": 236, "900 K": 263}, "gap_of_these_bands_eV": 1.14}, "ground_state": {"method": "r²SCAN", "program": "dft", "energy_above_hull_meV_per_atom": 42, "magnetic_order": "none"}, "notes_on_the_results": {"notes": ["The undoped crystal's own electrons and holes change the coefficient by 10 μV/K or more up to 10¹⁹ per cm³ at 900 K, and the second set's often at heavier doping and lower temperature too. Those values, of which some even have their sign reversed, hang on the gap, and on giving electrons and holes the same relaxation time. r²SCAN usually makes a gap too narrow. HSE06 gives these bands a gap of 2.31 eV.", "The bands have a gap of 1.14 eV, against a gap of 1.18 eV without spin–orbit coupling.", "Within 0.3 eV of their top, the valence bands have maxima at a point near k = (0.29, −0.04, 0.64) (6 valleys, in one spin–orbit branch) and at a point near k = (0.3, −0.05, 0.63) (2 valleys, in one spin–orbit branch, 0.02 eV lower). Here k is in the reciprocal axes of the conventional cell. Valleys with a barrier of under 15 meV between them count as one. Where the coupling parts the spins, a valley that is named for a point may lie beside it.", "The undoped values hang on the gap, and the coefficient above all on the assumption that electrons and holes have the same relaxation time. At 300 and 600 K the gap is too wide for the sums to give them.", "The highest power factor is sought among the dopings of 10¹⁷ to 10²¹ per cm³ that give the coefficient the carriers' own sign, and leave the Fermi level within 0.5 eV of the gap. At 300, 600 and 900 K it is still rising at one of those limits."]}, "run_times": {"this_property": ["r²SCAN+SOC single point with band energies, 3 runs (10 atoms, 81 k-points): from 17 s (bands at 56 k-points) to 24 s (bands at 138 k-points) on 16 vCPUs, summing to 63 s.", "BoltzTraP2, band interpolation and Boltzmann transport (10 atoms, 16 bands, 186 irreducible k-points): 11 s on 4 vCPUs (Intel Xeon).", "BoltzTraP2, band interpolation and search for valleys (10 atoms, 16 bands, 186 irreducible k-points): 3 s on 4 vCPUs (Intel Xeon).", "Together these used 18 vCPU-minutes."]}}